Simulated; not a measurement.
{"formula": "Ba(NO2)2·H2O", "space_group": "P6_5", "property": "band gap under pressure", "method": {"name": "r²SCAN, from cells of slightly less and more volume with the shape and atoms relaxed, at 0 K", "program": "dft", "known_error": "In our tests of r²SCAN on nine mostly stiff crystals without moments, the gap's dE/d ln V was on average 1.0 eV from the measured one and its dE/dP 7 meV per GPa, though a soft crystal's error per GPa can be many times that."}, "notes": ["The remaining notes are on the crystal's structure and ground state.", "The gap in r²SCAN is typically 20 to 30% too narrow, by our tests."], "values": {"gap_slope_with_pressure_meV_per_GPa": -50.9, "gap_slope_with_log_volume_eV": 1.38, "least_direct_gap_slope_with_log_volume_eV": 1.16, "hydrostatic_bulk_modulus_GPa": 27.0}, "structure": {"cell": {"a": 7.069, "c": 17.697}, "sites": [["Ba", "6a", 0.147, 0.5682, 0], ["N", "6a", 0.0319, 0.2431, 0.3538], ["N", "6a", 0.1141, 0.5644, 0.1744], ["H", "6a", 0.0275, 0.1705, 0.1194], ["H", "6a", 0.0438, 0.1418, 0.8955], ["O", "6a", 0.0087, 0.6122, 0.2196], ["O", "6a", 0.075, 0.8467, 0.4182], ["O", "6a", 0.1028, 0.4357, 0.3749], ["O", "6a", 0.103, 0.2396, 0.5542], ["O", "6a", 0.2935, 0.5929, 0.1993]], "relaxed_in": "r²SCAN", "starting_structure": "a measured one from the Crystallography Open Database"}, "ground_state": {"method": "r²SCAN", "program": "dft", "energy_above_hull_meV_per_atom": 103, "band_gap_eV": 2.85, "magnetic_order": "none"}, "notes_on_the_results": {"notes": ["With 2% less and more volume (steps of 0.02 in ln V), and the shape and atoms relaxed, the pressure changes by +0.55 and −0.53 GPa, which is a bulk modulus of 27.0 GPa. Each 1% of volume changes a by 0.19% and c by 0.63%.", "The r²SCAN gap changes by −29 meV when squeezed and by +26 meV when stretched, so dE/d ln V is 1.38 eV and dE/dP is −50.9 meV per GPa.", "The least direct gap changes by −25 meV when squeezed and by +22 meV when stretched, so its dE/d ln V is 1.16 eV and its dE/dP is −43.1 meV per GPa."]}, "run_times": {"this_property": ["r²SCAN relaxation in a fixed cell, 5 runs (60 atoms, 81 k-points): from 43 s (5 steps) to 1.7 min (10 steps) on 16 vCPUs (AMD EPYC), summing to 4.9 min.", "r²SCAN single point with band energies, 3 runs (60 atoms, 32 k-points, bands at 16 k-points): 16 to 20 s each on 16 vCPUs (AMD EPYC), summing to 53 s.", "Together these used 93 vCPU-minutes."]}}